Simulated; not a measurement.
{"formula": "Mg2FeTa2O8", "space_group": "C2/c", "property": "refractive index and optical absorption", "method": {"name": "r²SCAN+U by independent particles, moved to HSE06's gap, without excitons, local fields, phonons or spin–orbit coupling", "program": "dft", "known_error": "We have no test on magnets, and in our tests on 54 other crystals with direct gaps over 1.2 eV, it missed the refractive index measured below the gap by 3% on average."}, "notes": ["In a magnet one shift for all transitions is crude, and those within an ion's own shell, which colour many such crystals, are missing.", "The onsets share the error of HSE06's gap. In our tests on 44 magnetic insulators of 3d metals, HSE06 missed the measured gap, mostly an edge of absorption, by 0.7 eV on average, and was usually too wide.", "Coordinates of k are in the reciprocal axes of the conventional cell.", "The remaining notes are on the crystal's structure and ground state.", "In our tests on oxides, the gap in r²SCAN with a U missed measured ones by 0.5 eV on average, and was about as often too wide as too narrow.", "r²SCAN+U can choose the wrong magnetic order, or give one to a crystal that really has none."], "caution": "The crystal's structure or ground state is in some doubt; see the notes after the results.", "structure": {"cell": {"a": 19.076, "b": 5.981, "c": 5.134, "beta": 89.41}, "sites": [["Mg", "8f", 0.2284, 0.1411, 0.2539], ["Fe", "4e", 0, 0.1509, 0.25], ["Ta", "8f", 0.1169, 0.3348, 0.7603], ["O", "8f", 0.0599, 0.1277, 0.9188], ["O", "8f", 0.0726, 0.3923, 0.427], ["O", "8f", 0.1874, 0.3967, 0.0471], ["O", "8f", 0.1914, 0.146, 0.6198]], "relaxed_in": "r²SCAN+U (U = 2.5 eV on Fe)", "starting_structure": "a calculated one from the Materials Project"}, "values": {"refractive_index_at_long_wavelengths": 2.02, "electronic_permittivity": 4.06, "refractive_index_at_589_nm": 2.06, "refractive_index_at_589_nm_by_polarisation": {"along b": 2.04, "at 36° from a": 2.05, "at 37° from c": 2.1}, "birefringence_at_long_wavelengths": 0.049, "birefringence_at_589_nm": 0.052, "abbe_number": 29, "onset_of_direct_absorption_at_1_per_μm_eV": 3.55, "onset_above_band_gap_eV": 0.37, "onset_of_direct_absorption_at_10_per_μm_eV": 4.87, "direct_absorption_at_589_nm_per_μm": 0, "efficiency_of_an_ideal_solar_cell_0.5_μm_thick_by_direct_absorption_percent": 1.3}, "ground_state": {"method": "r²SCAN+U", "program": "dft", "energy_above_hull_meV_per_atom": 12, "magnetic_order": "ferromagnetic", "kind_of_order_is_decided_in_this_method": false}, "notes_on_the_results": {"notes": ["Every transition is moved up by 0.55 eV, which makes the least direct gap 3.25 eV, as in HSE06. The band gap in HSE06 is 3.18 eV, and without phonons nothing is absorbed between the two.", "The transition across r²SCAN+U's least direct gap, at a point near k = (0.25, 0.08, 0.42), is weak: its Kane energy 2|p|²/m is 0.02 eV, as a mean over polarisations. That is summed over the 2 transitions within about 0.03 eV of the lowest. The first transition at that point whose mean Kane energy is 1 eV or more lies 2.75 eV higher.", "Some polarisation reaches 1 per μm at 3.51 eV, and at 3.60 eV all of them do, a spread of 0.10 eV. The first polarisation lies at 38° from c and the last at 42° from c, 80° apart.", "Up to 10 eV, the mean ε₂, smoothed, has a peak of 4.9 at 7.0 eV.", "Sunlight (AM1.5G) offers 1.1 mA/cm² above the band gap of 3.18 eV, of which a film 500 nm thick on a mirror, with no reflection at its front, absorbs 0.5 by direct transitions. With only the radiative loss of a perfect absorber with that gap, a film's efficiency would be 1.3%.", "The remaining notes are on the crystal's structure and ground state.", "The lowest calculated mixture of competing phases rests on the fitted energy of Fe, with which that metal's compounds are usually off by 0.1 eV for each of its atoms, and seldom by over 0.3. Alloys and other metal-rich compounds of Fe are left out in r²SCAN+U, and one of them might lower the mixture.", "The magnetic order is undecided, since the lowest states are too close to rank with confidence.", "The gap depends on the order: in r²SCAN+U and on the same k-points, another state, with opposed spins and no net moment, has a gap that is 0.09 eV wider."]}, "run_times": {"this_property": ["HSE06 single point with band energies (26 atoms, 24 k-points, bands at 4 k-points, spin-polarised): 2.0 min on 16 vCPUs (AMD EPYC).", "r²SCAN+U single point with independent-particle optics, 2 runs (26 atoms, 160 k-points, spin-polarised): 83 s (1 k-point for the optics, 69 empty bands) and 14 min (98 empty bands) on 16 vCPUs (AMD EPYC).", "Together these used 4.6 vCPU-hours."]}}